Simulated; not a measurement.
{"formula": "LaB4", "space_group": "P4/mbm", "property": "relaxed structure and ground state", "method": {"name": "RPBE", "program": "dft", "in_general": "The crystal is relaxed with density functional theory in a plane-wave PAW code, using RPBE, a GGA functional, with spin. DFT starts from a learned potential's guess (PET-MAD or PET-OMat) where that lies near the starting structure, and from the starting structure too where the guess goes far. A few collinear magnetic orders are tried wherever a moment survives, and the relaxation keeps the starting symmetry unless such an order lowers it. All this is at 0 K, for perfectly ordered crystals, without zero-point energy, spin–orbit coupling, a Hubbard U or long-range dispersion forces."}, "structure": {"cell": {"a": 7.354, "c": 4.208}, "sites": [["La", "4g", 0.1839, 0.6839, 0], ["B", "4e", 0, 0, 0.2058], ["B", "4h", 0.4114, 0.9114, 0.5], ["B", "8j", 0.0388, 0.1735, 0.5]], "relaxed_in": "RPBE", "starting_structure": "a measured one from the Crystallography Open Database", "before_relaxation": {"space_group": "P4/mbm", "cell": {"a": 7.324, "c": 4.181}, "sites": [["La", "4g", 0.1834, 0.6834, 0], ["B", "4e", 0, 0, 0.2088], ["B", "4h", 0.4116, 0.9116, 0.5], ["B", "8j", 0.0394, 0.1743, 0.5]]}}, "values": {"volume_Å3_per_atom": 11.38, "density_g_per_cm3": 5.32, "formation_energy_eV_per_atom": -0.556, "band_gap_eV": 0.0, "magnetic_order": "none"}, "measured": ["Measured at an unlisted temperature: a = 7.324 Å and c = 4.181 Å (Kato et al., Acta Crystallographica B, 1974; COD 2105437). The relaxed volume is 1.5% larger. In the measured cell, the relaxed fractional coordinates put every atom within 0.02 Å of its measured place."], "notes_on_the_results": {"notes": ["Relaxed LaB₄: space group P4/mbm, 20 atoms in the primitive cell, 11.38 Å³ per atom, 5.32 g/cm³", "Neighbours: La has 18 B at 2.83 to 3.17 Å and 5 La (4 at 3.80 and 1 at 3.82 Å). B1 has 5 B (1 at 1.73 and 4 at 1.80 Å) and 4 La at 2.83 Å. B2 has 3 B (2 at 1.79 and 1 at 1.84 Å) and 6 La (4 at 2.99 and 2 at 3.17 Å). B3 has 5 B (1 at 1.79, 2 at 1.80 and 2 at 1.85 Å) and 4 La (2 at 2.86 and 2 at 2.93 Å).", "Formation energy: −0.556 eV per atom, from double hcp La (space group P6_3/mmc) and α-rhombohedral B (space group R-3m).", "Magnetism: no moments survive from a start with parallel spins.", "Band gap (RPBE): none, as the valence and conduction bands overlap, by at least 0.61 eV. The density of states at the Fermi level, averaged over about 0.1 eV, is 0.12 per eV per atom."]}, "run_times": {"this_calculation": ["RPBE single point, 4 runs (20 atoms): from 6 s (160 k-points, light settings) to 10 s (384 k-points) on 4 vCPUs (AMD EPYC), summing to 35 s.", "RPBE relaxation (20 atoms, 160 k-points, 6 steps): 5 s on 16 vCPUs (AMD EPYC).", "RPBE single point with band energies, 2 runs (20 atoms, 192 k-points): 7 s (bands at 118 k-points) and 12 s (bands at 334 k-points) on 16 vCPUs (AMD EPYC).", "RPBE single point with band energies, 2 runs (20 atoms, 192 k-points): 10 s (bands at 19 k-points) and 13 s (bands at 6 k-points) on 4 vCPUs (AMD EPYC).", "Together these used 10 vCPU-minutes."]}}